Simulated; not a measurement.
{"formula": "Nb3AsS3", "space_group": "P6_3/m", "property": "electric field gradients and quadrupole couplings", "method": {"name": "r²SCAN", "program": "dft", "known_error": "In our tests on 74 crystals, 83 quadrupole couplings of various elements lay typically 10% from the measured ones, and within 25% four times in five, though small ones can be far off."}, "caution": "Some of these results are doubtful; see the notes after them.", "structure": {"cell": {"a": 9.645, "c": 3.526}, "sites": [["Nb", "6h", 0.4837, 0.1143, 0.25], ["As", "2c", "1/3", "2/3", 0.25], ["S", "6h", 0.3481, 0.2933, 0.25]], "relaxed_in": "r²SCAN", "starting_structure": "a guess, made by putting other elements into another crystal's structure, and relaxing or resizing it with learned potentials"}, "values": {"sites": null}, "ground_state": {"method": "r²SCAN", "program": "dft", "energy_above_hull_meV_per_atom": 55, "magnetic_order": "none"}, "notes_on_the_results": {"notes": ["The gradients are for atoms at rest. Vzz is the tensor's principal value of largest size, in 10²¹ V/m², and η its asymmetry. C_Q is the size of eQVzz/h, for ⁷⁵As, which has spin 3/2 and Q = +311 mb (Stone, IAEA, INDC(NDS)-0833, 2021). None is given as a value, since a gradient at As didn't settle.", "The gradient at As didn't settle, since its Vzz of about +0.38 changes by 0.10 on a coarser mesh of k-points.", "Vzz at other sites: Nb −2.23 (with η = 0.94, so of unsure sign), S +2.18.", "At another element's site that isn't called unsure, a coarser mesh of k-points may change the gradient by up to a quarter, or by 0.04 × 10²¹ V/m² where it is small."]}, "run_times": {"this_property": ["r²SCAN single point with electric field gradients (14 atoms, 882 k-points): 12 s on 16 vCPUs (AMD EPYC).", "r²SCAN single point with electric field gradients (14 atoms, 350 k-points): 19 s on 4 vCPUs (AMD EPYC).", "Together these used 4.5 vCPU-minutes."]}}